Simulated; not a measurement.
{"formula": "CrN6H18I7", "space_group": "C2/m", "property": "magnetic ground state among collinear orders", "method": {"name": "r²SCAN+U+rVV10 (U = 1 eV on Cr)", "program": "dft", "known_error": "On oxides and halides with a U in our tests, it told rightly whether a magnet has a net moment or is an antiferromagnet in 158 of 184, missed measured ordered moments by 0.3 μB on average, and gave an order to 10 of 11 that really have none. Its competing phases and elements may have used any of our builds. Put on one zero, their energies agreed within 0.13 meV per atom in nine of ten, but about one magnetic run in fifty ended in another state."}, "notes": ["The moments are spins alone, and a site's is that within a sphere whose radius is about 0.4 of its atom's shortest bond.", "The values with spin–orbit coupling rest on a further run, with no atom moved and the spins started along c. All the others leave it out.", "In our tests on oxides, the gap in r²SCAN with a U missed measured ones by 0.5 eV on average, and was about as often too wide as too narrow.", "With spin–orbit coupling a gap in r²SCAN+U+rVV10 is usually too narrow, so it needn't be nearer the real one than the gap without."], "caution": "Some of these results are doubtful; see the notes after them.", "values": {"magnetic_order": "ferromagnetic", "kind_of_order_is_decided_in_this_method": false, "net_moment_μB_per_formula_unit": 3.0, "magnetisation_T": 0.07, "site_moments_μB": {"Cr": 2.55}, "with_spin_orbit": {"sizes_of_spin_moments_μB": {"Cr": 2.55}, "net_spin_moment_μB_per_formula_unit": 3.0}, "without_it_on_the_same_k_points": {"sizes_of_spin_moments_μB": {"Cr": 2.55}, "net_spin_moment_μB_per_formula_unit": 3.0}}, "structure": {"cell": {"a": 15.929, "b": 7.78, "c": 9.446, "beta": 121.93}, "sites": [["Cr", "2a", 0, 0, 0], ["N", "4i", 0.1422, 0, 0.0443], ["N", "8j", 0.0437, 0.1923, 0.1803], ["H", "4i", 0.1948, 0, 0.1699], ["H", "8j", 0.014, 0.2682, 0.839], ["H", "8j", 0.0929, 0.2761, 0.1783], ["H", "8j", 0.0774, 0.1511, 0.301], ["H", "8j", 0.1585, 0.1044, -0.0024], ["I", "2d", 0, 0.5, 0.5], ["I", "4i", 0.1021, 0, 0.6262], ["I", "4i", 0.3116, 0, 0.4864], ["I", "4i", 0.3339, 0, 0.9575]], "relaxed_in": "r²SCAN+U+rVV10 (U = 1 eV on Cr)", "starting_structure": "a calculated one from the Materials Project"}, "ground_state": {"method": "r²SCAN+U+rVV10", "program": "dft", "energy_above_hull_meV_per_atom": 18}, "notes_on_the_results": {"notes": ["The magnetic order is undecided, since the lowest states are too close to rank with confidence. One of them has opposed spins and no net moment, and the values are for another. The spins lie 7.8 Å or more apart and hardly couple, so they would be paramagnetic at all but the lowest temperatures.", "This is the lowest state found from six collinear starts. With the full k-points, and relaxed only where that promised a gain, the best other state, in which the share of Cr–Cr pairs that are opposed is all at 7.78 Å, half at 8.86 Å and half at 9.39 Å, lies within 0.1 meV per Cr of it."]}}